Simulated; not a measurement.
{"formula": "C15H14N4O6", "space_group": "P-1", "property": "orbital make-up of the electronic states", "method": {"name": "r²SCAN+rVV10, with Löwdin's projections of the states", "program": "our DFT code", "known_error": "In our tests on 61 crystals, our DFT code and VASP agreed within 0.05 eV on a centre and 1 point on a share nine times in ten, but another choice of orbitals often changes a share by 10 to 60% of itself, and typically moves a centre by 0.1 eV, or by 0.3 for an early metal's d and 0.7 for a metal's p."}, "notes": ["Our DFT code projects the states on free atoms' orbitals, made orthogonal by Löwdin's method, and our own script averages over energy, so counts and shares are approximate.", "A shell's centre is the mean energy of the middle 80% of its filled states, over all its element's atoms, and its marks are the means around their 10% and 90% points. Its count includes its share of the bonds, so a formally empty shell has one too.", "What a shell has below the lowest energy that is counted, as in the 2s bands of N, O and F, is left out, so its count can be short.", "Energies are from the valence-band top, and states are counted down to −12 eV. A shell may have gaps between its marks, so its centre is a mean and needn't be a level. Weight in a distant band can pull a mark far out, and the centre too.", "The shares of the highest filled and the lowest empty state are means over any states that are degenerate with them. Those within 0.3 eV can differ, since a flatter band nearby can outweigh that state.", "The rest of the states lies in shells that aren't named, such as most elements' outer s, or in no orbital, as between the atoms."], "caution": "The crystal's structure or ground state is in some doubt; see the notes after the results.", "values": {"filled_shells": {"C 2p": {"electrons_per_atom": 2.6, "centre_eV": -5.42, "lower_mark_eV": -9.4, "upper_mark_eV": -1.6}, "H 1s": {"electrons_per_atom": 0.6, "centre_eV": -5.89, "lower_mark_eV": -9.5, "upper_mark_eV": -2.9}, "O 2p": {"electrons_per_atom": 4.3, "centre_eV": -4.36, "lower_mark_eV": -8.9, "upper_mark_eV": -1.8}, "N 2p": {"electrons_per_atom": 2.5, "centre_eV": -6.67, "lower_mark_eV": -9.6, "upper_mark_eV": -1.5}}, "shares_within_0.3_eV_of_the_valence_band_top_percent": {"C 2p": 55, "O 2p": 29, "N 2p": 11, "H 1s": 3, "the rest": 2}, "shares_within_0.3_eV_of_the_conduction_band_bottom_percent": {"O 2p": 39, "C 2p": 30, "N 2p": 27, "the rest": 3}, "shares_of_the_highest_filled_state_percent": {"C 2p": 48, "O 2p": 27, "N 2p": 21, "H 1s": 2, "the rest": 2}, "shares_of_the_lowest_empty_state_percent": {"O 2p": 44, "N 2p": 29, "C 2p": 24, "the rest": 3}}, "structure": {"cell": {"a": 7.928, "b": 7.912, "c": 12.942, "alpha": 91.5, "beta": 88.73, "gamma": 61.79}, "sites": [["C", "2i", 0.0168, 0.521, 0.3222], ["C", "2i", 0.0395, 0.6028, 0.2321], ["C", "2i", 0.0959, 0.7591, 0.0518], ["C", "2i", 0.1658, 0.4366, 0.3882], ["C", "2i", 0.2103, 0.6065, 0.2097], ["C", "2i", 0.1975, 1.0232, 0.2842], ["C", "2i", 0.2116, 0.1041, 0.1926], ["C", "2i", 0.3422, 0.4318, 0.3654], ["C", "2i", 0.3646, 0.5202, 0.2767], ["C", "2i", 0.3578, 0.9328, 0.3487], ["C", "2i", 0.3826, 0.0966, 0.1634], ["C", "2i", 0.3839, 0.4873, 0.8371], ["C", "2i", 0.456, 0.9929, 0.776], ["C", "2i", 0.4687, 0.0724, 0.6858], ["C", "2i", 0.5054, 0.3287, 0.4288], ["H", "2i", 0.0418, 0.1298, 0.9154], ["H", "2i", 0.0772, 0.3341, 0.8201], ["H", "2i", 0.0786, 0.6396, 0.0195], ["H", "2i", 0.1187, 0.4774, 0.6607], ["H", "2i", 0.0881, 0.1721, 0.1456], ["H", "2i", 0.1487, 0.8188, -0.0076], ["H", "2i", 0.1519, 0.3683, 0.4569], ["H", "2i", 0.2312, 0.5457, 0.8252], ["H", "2i", 0.2216, 0.8665, 0.4637], ["H", "2i", 0.3244, 0.9928, 0.7993], ["H", "2i", 0.3466, 0.1381, 0.6375], ["H", "2i", 0.4409, 0.3469, 0.8701], ["H", "2i", 0.358, 0.6799, 0.5956], ["H", "2i", 0.4075, 0.5848, 0.8884], ["O", "2i", -0.0108, 0.9823, 0.3946], ["O", "2i", 0.1128, 0.8937, 0.7533], ["O", "2i", 0.248, 0.2806, 0.0235], ["O", "2i", 0.2386, 0.6936, 0.1275], ["O", "2i", 0.4452, 0.841, 0.9602], ["O", "2i", 0.4682, 0.4749, 0.7355], ["N", "2i", 0.0152, 1.0374, 0.3094], ["N", "2i", 0.3503, 0.853, 0.4381], ["N", "2i", 0.3953, 0.1842, 0.0697], ["N", "2i", 0.4883, 0.2453, 0.5097]], "relaxed_in": "r²SCAN+rVV10", "starting_structure": "a measured one from the Crystallography Open Database"}, "ground_state": {"method": "r²SCAN+rVV10", "program": "our DFT code", "energy_above_hull_meV_per_atom": 439, "magnetic_order": "none"}, "notes_on_the_results": {"notes": ["The remaining notes are on the crystal's structure and ground state.", "The crystal's relaxation moved far from the starting structure.", "Its volume ends 8% smaller and its cell's c ends 7% shorter than in the measured structure from which it began. The calculation leaves out thermal and zero-point expansion.", "In our tests on crystals of molecules, so narrow a gap in r²SCAN+rVV10 was typically 25 to 40% narrower than HSE06's, which may itself be too narrow."]}, "run_times": {"this_property": ["Our DFT code, r²SCAN+rVV10 single point with density of states (78 atoms, 48 k-points, 320-point k-mesh for the density of states): 3.5 min on 16 vCPUs (AMD EPYC)."]}}